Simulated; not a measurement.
{"formula": "Rb2CoFeSe4", "space_group": "Fddd", "property": "plasma frequency and Fermi velocity", "method": {"name": "r²SCAN+rVV10", "program": "The DFT code and BoltzTraP2 26.3.1", "known_error": "In our tests on 28 metals, its plasma frequencies missed the measured ones by 13% in the median and were mostly too high, most of all in the magnets Fe and FeSn, at 1.7 and 2.6 times the measured."}, "notes": ["BoltzTraP2 interpolated the bands from 237 irreducible k-points. The sums over the Fermi surface are at 300 K, without spin–orbit coupling. The plasma frequency is Drude's, unscreened. All electrons are taken to have one mean free path λ, which isn't calculated. Correlations that make electrons heavier are left out.", "These are the figures of the magnetic order that is given, and can change much with that order.", "The remaining notes are on the crystal's structure and ground state.", "Without a U, r²SCAN+rVV10 can turn an insulating sulfide or selenide with moments into a metal, as r²SCAN did GaV₄S₈ in our tests, though most such metals had no gap in HSE06 either.", "r²SCAN+rVV10 can give a metal moments that are too large, or that the real one lacks, and can choose the wrong order."], "caution": "The crystal's structure or ground state is in some doubt; see the notes after the results.", "structure": {"origin_choice": 2, "cell": {"a": 5.652, "b": 13.477, "c": 23.811}, "sites": [["Rb", "16g", 0.125, 0.125, 0.4454], ["Co", "8a", 0.125, 0.125, 0.125], ["Fe", "8b", 0.125, 0.125, 0.625], ["Se", "32h", 0.1241, 0.277, 0.3198]], "relaxed_in": "r²SCAN+rVV10", "starting_structure": "a calculated one from the Alexandria database"}, "values": {"plasma_frequency_eV": 1.16, "rms_fermi_velocity_1e5_m_per_s": 1.69, "resistivity_times_mean_free_path_1e-16_ohm_m2": 68.1, "lowest_plasma_frequency_eV": 0.64, "highest_plasma_frequency_eV": 1.75, "resistivity_times_mean_free_path_along_best_axis_1e-16_ohm_m2": 33.2, "resistivity_times_mean_free_path_along_worst_axis_1e-16_ohm_m2": 147, "spin_polarisation_of_current_percent": 100}, "ground_state": {"method": "r²SCAN+rVV10", "program": "dft", "energy_above_hull_meV_per_atom": 19, "magnetic_order": "ferrimagnetic", "kind_of_order_is_decided_in_this_method": false}, "notes_on_the_results": {"notes": ["The plasma frequency is 1.75 eV along a, 0.76 along c and 0.64 along b, with a root mean square of 1.16.", "The resistivity times λ is 33.2 × 10⁻¹⁶ Ω m² along a, 141 along c and 147 along b, with a harmonic mean of 68.1.", "The mean plasma frequency is 1.16 eV for the majority spin and 0.00 eV for the minority spin, which add in squares. In these sums the two spins have 0.51 and 0.00 states per eV and atom. With one relaxation time, the current's spin polarisation is 100%, in favour of the majority spin.", "The remaining notes are on the crystal's structure and ground state.", "The magnetic order is undecided, since the lowest states are too close to rank with confidence."]}, "run_times": {"this_property": ["r²SCAN+rVV10 single point with band energies, 5 runs (16 atoms, 240 k-points, spin-polarised): from 83 s (bands at 42 k-points) to 2.8 min (bands at 320 k-points) on 16 vCPUs (Intel Xeon), summing to 10 min.", "BoltzTraP2, band interpolation and Boltzmann transport, 3 runs (16 atoms): from 3 s (11 bands, 42 irreducible k-points) to 4 s (11 bands, 237 irreducible k-points) on 4 vCPUs (AMD EPYC), summing to 10 s.", "Together these used 2.8 vCPU-hours."]}}